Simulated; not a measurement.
{"formula": "Ta2NiRuSn2", "space_group": "I-42d", "property": "electronic permittivity and Born charges", "method": {"name": "HSE06 perturbation theory, with the ions held, on the structure from r²SCAN", "program": "dft", "known_error": "In our tests of HSE06 on 19 crystals without moments, the electronic permittivity was typically 2% from the measured one, and at worst 35% too low."}, "notes": ["The structure's stability wasn't tested in HSE06.", "The values leave out spin–orbit coupling.", "The remaining notes are on the crystal's structure and ground state.", "In an intermetallic compound, boride, carbide or silicide of a transition metal, the gap in r²SCAN can be too wide as well as too narrow."], "caution": "Some of these results are doubtful; see the notes after them.", "structure": {"cell": {"a": 6.077, "c": 12.111}, "sites": [["Ta", "8d", 0.2524, 0.25, 0.125], ["Ni", "4a", 0, 0, 0], ["Ru", "4b", 0, 0, 0.5], ["Sn", "8d", 0.7621, 0.25, 0.125]], "relaxed_in": "r²SCAN", "starting_structure": "a calculated one from the Open Quantum Materials Database"}, "values": {"electronic_permittivity": null, "refractive_index": null, "principal_refractive_indices": null, "birefringence": null, "reflectance_below_the_gap": null, "electronic_polarisability_Å3_per_formula_unit": null, "electronic_permittivity_tensor": null, "born_charges_e": null}, "ground_state": {"method": "r²SCAN", "program": "dft", "energy_above_hull_meV_per_atom": 0, "magnetic_order": "none"}, "notes_on_the_results": {"notes": ["Those differ slightly, which adds to the error of any difference between the runs, and can by itself fail a check.", "The numbers that follow are only as calculated, and are too unsure to count as results. The response to a field didn't converge with the k-points of our usual mesh, and no finer one was run.", "Electronic permittivity ε∞, with the ions held: 18.68 in the plane of a and b and 18.80 along c, with a mean of 18.72. Well below the gap and above the vibrations, the mean gives a refractive index of 4.327, and the birefringence is 0.014, with the higher index for a field along c.", "Born charges in e, as means over directions: Ta +4.24 (principal values +3.89, +4.07 and +4.75), Ni −4.27, Ru −7.12, Sn +1.46.", "Where the gap without exact exchange is narrow or closed, as it is here, HSE06's electronic permittivity can be far off."]}, "run_times": {"this_property": ["HSE06 single point (12 atoms, 32 k-points): 25 s on 16 vCPUs (Intel Xeon).", "HSE06 DFPT permittivity and Born charges with their ground state (12 atoms, 32 k-points): 24 min on 16 vCPUs (Intel Xeon).", "r²SCAN DFPT permittivity and Born charges with their ground state (12 atoms, 32 k-points): 12 min on 4 vCPUs (Intel Xeon).", "r²SCAN DFPT permittivity and Born charges with their ground state (12 atoms, 200 k-points, further k-points of its own for the field's response): 42 s on 16 vCPUs (AMD EPYC).", "Together these used 7.5 vCPU-hours."]}}